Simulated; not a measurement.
{"case": "F as an interstitial at the interface of C54-TiSi₂(010) on Si(001)", "method": "The results below are calculated by density functional theory, and not measured. Each follows the name of its functional. The learned potential PET-MAD relaxed 313 starting structures. From its lowest, the roomiest holes, forms found in other regions and displacements of the best, r²SCAN in our DFT code (PAW, 500 eV, Gaussian smearing of 0.1 eV) relaxed 34 to 0.02 eV/Å on a shifted 3×3 k-mesh, and gave the listed sites' values on 5×5. The slab has a dipole correction. Its two ends are held, at the distance that PET-MAD's relaxation or else the clean cell gave, unless r²SCAN's stress across it was over 0.3 GPa and so reset that. HSE06, also in our DFT code, ran on the whole cell at r²SCAN's structures. Its value is its difference from r²SCAN on 3×3, added to r²SCAN's. Taking that on 2×2 instead moves the energies and shifts that are given by up to 0.03 eV. For 5 of HSE06's sites our DFT code warned that a state with a gap or unpaired electrons might lie lower, which wasn't pursued. Band edges are the bulk crystal's in the same functional, placed in the cell by the potential at its atoms. For the lower density, only each region's lowest site, and any undistorted rival of a distorted one, were relaxed again by r²SCAN in a wider cell, with spin where they had it and values on 3×3. The meshes leave a change of under about 0.03 eV between the densities unresolved. A site has spin only where a moment is given. Nothing has spin–orbit coupling.", "check_against_measurements": "This method failed its check against measurements: r²SCAN missed 14 segregation and partition energies at silicides and germanides by 0.46 eV (root mean square), against 0.28 eV for guessing zero, though nearly all of those rest on one study each and about half weren't at equilibrium. Its shifts at the lowest site missed 22 measured changes in the effective barrier, mostly at unknown densities of dopant, by 0.26 eV, against 0.29 eV for guessing no change, and had the right sign for only 11 of the 15 that were 0.1 eV or more. No measurement tested the segregation energy from the semiconductor's interior, which site is lowest, the barriers themselves, or any value in HSE06 or at the lower density.", "numerical_checks": "In 24 cases at contacts, r²SCAN single points in VASP came within 0.08 eV of our DFT code's for one segregation energy each and any shift, and a finer k-mesh moved those by up to 0.04 eV. A longer search found no lower site for that energy but for a form of Se in Si that only a dense sheet can take. A slab thinner by a fifth moved four dopants' energies at one contact by up to 0.07 eV from the semiconductor's interior and 0.13 eV from the metal's.", "limits": "This is one ordered interface at 0 K, with one dopant atom in each cell. It has no steps, dislocations, vacancies, clusters or second phases, which can dominate a real sample, and nothing tests whether so much of the dopant would dissolve.", "interface": "Calculated figures here are r²SCAN's, unless another method is named. C54-TiSi₂ (space group Fddd, with a = 8.23, b = 4.78 and c = 8.52 Å before straining) is laid with its (010) face on Si(001), and its [1 0 0] direction along the semiconductor's [3 1 0]. The semiconductor has r²SCAN's own lattice, and the contact is strained to fit it, by +4.6% along that direction and +1.0% across it. That leaves it under a mean tension of 5.6 GPa, which a relaxed film lacks. That stress lowers a dopant's energy inside the contact by about 0.17 eV for each 5 Å³ that it adds, and does the opposite for one that shrinks the crystal. This orientation was picked because it fits a small cell, and needn't be the one in which a real film grows. The Si ends in a plane of 5 Si, with 1 bond between those atoms. The next plane has 1 Ti, and the one over it 4 Si and 2 Ti. The bonds from the semiconductor to the contact, up to 1.2 times the sum of the covalent radii, are 18 Si–Ti of 2.52 to 3.15 Å and 6 Si–Si of 2.41 to 2.45 Å. The slab has 29 Å of the semiconductor under 17 Å of the contact. The contact's far face is held on the strained crystal's sites, and is bare. The clean slab is calculated without spin, though r²SCAN would give that face moments of up to 0.5 μB an atom. Hydrogen closes every bond of the semiconductor's far face. The learned potential PET-MAD searched over where each crystal ends and how the two lie, with single atoms of Ti and Si added or removed, and r²SCAN relaxed 10 of its lowest structures. The lowest of those was taken. Short anneals with that potential then found no lower arrangement of the same atoms. The search may have missed a lower structure, and kept only abrupt ones, so any mixing or further reaction of the two crystals is left out. The structure wasn't compared with a measured one.", "definitions": "The segregation energy is that of the cell with F on the lowest site found at the interface, less that with it on the lowest found in one side's interior, both as an interstitial. It is negative where the dopant prefers the interface, which reaches from about 3.4 Å under the boundary to 4.2 Å over it. The boundary is the height at which Si, below, meets C54-TiSi₂. The energies in sites count from that lowest site at the interface. Every cell is neutral and has one dopant, so in an interior too the dopants form a sheet. Its carriers can pass to the other side, 1 to 2 nm away, so that reference isn't a bulk crystal's at a set Fermi level. The shift is the doped cell's barrier for electrons less the clean cell's, from the electrostatic potential at the deep atoms of each side, so that it includes any band bending in the first 1 to 2 nm. The barrier for holes changes by as much the other way. A barrier lies between the Fermi level and a band edge of bulk Si, and is negative where the Fermi level is in that band. F was also tried in place of Si or Ti, with DFT only where the potential put that near the lowest. Sites that replace different atoms are compared at the chemical potentials that the crystals Si and TiSi₂ set.", "warnings": ["In r²SCAN the fit leaves C54-TiSi₂ under a mean tension of 5.6 GPa, which can move a misfitting dopant's energy there by tenths of an eV from a relaxed film's.", "Some of these results are doubtful; see the notes after them."], "dopant_density_in_1e14_per_cm2": 1.35, "segregation_energy_eV": {"from the interior of Si": {"r2SCAN": -1.57, "HSE06": -1.5}, "from the interior of C54-TiSi₂": {"r2SCAN": -2.14, "HSE06": -2.28}}, "electron_barrier_shift_eV": {"r2SCAN": -0.08, "HSE06": -0.1}, "lowest_site_at_the_interface": {"relaxed_in": "r2SCAN", "place": "the interface", "sort": "as an interstitial", "height_over_the_boundary_A": -0.3, "neighbours": "1 Si at 1.80 Å and 2 Ti at 2.20 to 2.29 Å", "largest_move_of_another_atom_A": 0.7}, "partition_energy_eV": {"inside C54-TiSi₂ less inside Si": {"r2SCAN": 0.57, "HSE06": 0.78}}, "barriers_eV": {"r2SCAN": {"clean": {"for electrons": 0.27, "for holes": 0.51}, "doped": {"for electrons": 0.19, "for holes": 0.59}}, "HSE06": {"clean": {"for electrons": 0.38, "for holes": 0.77}, "doped": {"for electrons": 0.28, "for holes": 0.87}}}, "at_a_lower_density_in_r2SCAN": {"dopant_density_in_1e14_per_cm2": 0.67, "segregation_energy_eV": {"from the interior of Si": -1.55, "from the interior of C54-TiSi₂": -2.11}, "electron_barrier_shift_eV": -0.03, "neighbours_at_the_interface": "1 Si at 1.81 Å and 2 Ti at 2.19 to 2.26 Å"}, "over_all_sorts_of_site_in_r2SCAN": {"lowest_sort": {"at the interface": "in place of Ti", "inside Si": "as an interstitial", "inside C54-TiSi₂": "as an interstitial"}, "segregation_energy_eV": {"from the interior of Si": -2.11, "from the interior of C54-TiSi₂": -2.68}, "electron_barrier_shift_eV": 0.09}, "sites": [{"relaxed_in": "r2SCAN", "place": "the interior of Si", "sort": "as an interstitial", "height_over_the_boundary_A": -14.3, "neighbours": "2 Si at 1.76 Å", "counts_as_the_interface": false, "energy_eV": {"r2SCAN": 1.57, "HSE06": 1.5}, "raises_the_upper_ends_levels_against_the_lowers_by_eV": {"r2SCAN": 0.34}}, {"relaxed_in": "r2SCAN", "place": "the interface", "sort": "as an interstitial", "height_over_the_boundary_A": -2.0, "neighbours": "1 Si at 1.69 Å and 1 Ti at 2.20 Å", "largest_move_of_another_atom_A": 1.2, "counts_as_the_interface": true, "energy_eV": {"r2SCAN": 0.17}, "electron_barrier_shift_eV": {"r2SCAN": -0.06}}, {"relaxed_in": "r2SCAN", "place": "the interface", "sort": "as an interstitial", "height_over_the_boundary_A": -0.5, "neighbours": "2 Ti at 2.08 to 2.09 Å", "largest_move_of_another_atom_A": 0.8, "counts_as_the_interface": true, "energy_eV": {"r2SCAN": 0.09, "HSE06": 0.08}, "electron_barrier_shift_eV": {"r2SCAN": -0.01, "HSE06": -0.02}}, {"relaxed_in": "r2SCAN", "place": "the interface", "sort": "as an interstitial", "height_over_the_boundary_A": -0.3, "neighbours": "1 Si at 1.80 Å and 2 Ti at 2.20 to 2.29 Å", "largest_move_of_another_atom_A": 0.7, "counts_as_the_interface": true, "energy_eV": {"r2SCAN": 0.0, "HSE06": 0.0}, "electron_barrier_shift_eV": {"r2SCAN": -0.08, "HSE06": -0.1}}, {"relaxed_in": "r2SCAN", "place": "the interface", "sort": "in place of Ti", "height_over_the_boundary_A": -0.2, "neighbours": "1 Si at 1.71 Å and 1 Ti at 2.21 Å", "replaces_atom": 151, "moved_off_that_site_A": 2.2, "largest_move_of_another_atom_A": 0.6, "counts_as_the_interface": true, "energy_eV": {"r2SCAN": -0.54, "HSE06": -0.73}, "electron_barrier_shift_eV": {"r2SCAN": 0.09, "HSE06": 0.13}}, {"relaxed_in": "r2SCAN", "place": "the interface", "sort": "as an interstitial", "height_over_the_boundary_A": -0.1, "neighbours": "1 Si at 1.70 Å", "counts_as_the_interface": true, "energy_eV": {"r2SCAN": 0.27}, "electron_barrier_shift_eV": {"r2SCAN": 0.04}}, {"relaxed_in": "r2SCAN", "place": "the interior of C54-TiSi₂", "sort": "as an interstitial", "height_over_the_boundary_A": 6.2, "neighbours": "1 Si at 1.77 Å and 2 Ti at 2.01 to 2.12 Å", "largest_move_of_another_atom_A": 0.7, "counts_as_the_interface": false, "energy_eV": {"r2SCAN": 2.16}}, {"relaxed_in": "r2SCAN", "place": "the interior of C54-TiSi₂", "sort": "in place of Si", "height_over_the_boundary_A": 7.8, "neighbours": "2 Ti at 2.04 to 2.09 Å", "replaces_atom": 153, "moved_off_that_site_A": 0.7, "counts_as_the_interface": false, "energy_eV": {"r2SCAN": 2.17}}, {"relaxed_in": "r2SCAN", "place": "the interior of C54-TiSi₂", "sort": "as an interstitial", "height_over_the_boundary_A": 9.8, "neighbours": "1 Si at 1.77 Å and 2 Ti at 2.00 to 2.14 Å", "largest_move_of_another_atom_A": 0.8, "counts_as_the_interface": false, "energy_eV": {"r2SCAN": 2.14, "HSE06": 2.28}}], "change_in_an_electrons_potential_energy": {"about": "In r²SCAN, with the dopant on that lowest site: the median over the other atoms in slices of 4 Å, against the deep atoms of Si.", "height_over_the_boundary_A": [-29, -26, -22, -18, -14, -10, -6, -2, 2, 6, 10, 14, 17], "eV": [0.0, 0.0, 0.0, 0.0, 0.0, 0.0, 0.0, 0.01, 0.09, 0.07, 0.08, 0.08, 0.08]}, "structures": {"about": "Cartesian positions in Å, both relaxed in r²SCAN. The doped one has the lowest site at the interface, and began from PET-MAD's relaxed structure. Atoms count from 1.", "cell": [[3.8496, 7.6993, 0.0], [-7.6993, 3.8496, 0.0], [0.0, 0.0, 59.586]], "boundary_z": 36.43, "held_atoms": [1, 2, 9, 10, 17, 18, 25, 26, 33, 34, 41, 42, 43, 44, 45, 46, 47, 48, 49, 50, 173, 174, 175, 176, 177, 178, 200, 201, 202, 203, 204, 205], "clean": ["Si -3.531 3.839 7.873", "Si -3.879 5.763 9.159", "Si -1.948 1.913 10.519", "Si -1.911 3.838 11.879", "Si -3.836 11.537 13.239", "Si 0.011 1.913 14.600", "Si -1.914 9.612 15.961", "Si -5.763 3.837 17.322", "Si -3.531 7.689 7.875", "Si -3.879 9.614 9.160", "Si -1.949 5.763 10.519", "Si -1.911 7.688 11.878", "Si 0.014 3.838 13.239", "Si 0.011 5.762 14.600", "Si -5.763 5.762 15.961", "Si -5.763 7.687 17.322", "Si -7.380 3.839 7.875", "Si -0.028 1.913 9.161", "Si -1.948 9.613 10.519", "Si -5.760 3.838 11.879", "Si 0.014 7.687 13.239", "Si 0.011 9.612 14.600", "Si 1.936 5.762 15.961", "Si 1.936 7.686 17.322", "Si 0.321 3.838 7.875", "Si -0.029 5.763 9.159", "Si -5.798 5.763 10.520", "Si -5.761 7.688 11.879", "Si -3.836 3.838 13.240", "Si -3.839 5.763 14.600", "Si -1.914 1.912 15.961", "Si -1.913 3.837 17.321", "Si 0.317 7.688 7.872", "Si -0.027 9.613 9.159", "Si 1.900 5.764 10.519", "Si 1.938 7.688 11.879", "Si -3.836 7.688 13.239", "Si -3.838 9.612 14.600", "Si -1.914 5.762 15.961", "Si -1.913 7.687 17.322", "H -2.058 3.840 7.670", "H -4.098 3.837 6.500", "H -4.095 7.688 6.501", "H -2.058 7.689 7.674", "H -5.907 3.838 7.671", "H 3.602 7.690 6.502", "H -0.246 3.837 6.502", "H 1.794 3.838 7.672", "H 1.790 7.686 7.668", "H -0.251 7.690 6.500", "Si 0.012 7.686 18.684", "Si 0.012 9.612 20.044", "Si 1.936 5.760 21.405", "Si 1.936 7.684 22.766", "Si -3.835 7.686 24.127", "Si -3.837 9.610 25.489", "Si -1.905 5.751 26.850", "Si -1.908 7.671 28.208", "Si 0.021 3.839 29.586", "Si -3.837 3.837 18.683", "Si -3.837 5.761 20.044", "Si -1.913 1.911 21.406", "Si -1.912 3.836 22.767", "Si -3.840 11.534 24.127", "Si 0.008 1.909 25.487", "Si -1.916 9.605 26.854", "Si -5.755 3.841 28.201", "Si 0.012 7.683 29.579", "Si -3.838 7.686 18.683", "Si -3.838 9.611 20.044", "Si -1.913 5.761 21.406", "Si -1.911 7.687 22.766", "Si 0.015 3.834 24.127", "Si 0.018 5.758 25.489", "Si -5.761 5.760 26.838", "Si -5.768 7.680 28.202", "Si -3.844 3.828 29.583", "Si -3.838 11.536 18.683", "Si 0.012 1.912 20.044", "Si -1.912 9.611 21.405", "Si -5.764 3.837 22.766", "Si 0.012 7.685 24.130", "Si 0.008 9.612 25.489", "Si 1.941 5.765 26.854", "Si 1.934 7.698 28.210", "Si -3.843 7.651 29.551", "Si 0.011 3.836 18.683", "Si 0.012 5.761 20.044", "Si -5.762 5.761 21.404", "Si -5.760 7.684 22.766", "Si -3.839 3.836 24.126", "Si -3.831 5.761 25.487", "Si -1.919 1.918 26.850", "Si -1.911 3.834 28.227", "Si -7.679 3.871 29.552", "Si 0.011 5.763 30.950", "Si -5.757 5.755 32.384", "Si -5.655 7.774 33.661", "Si -3.944 3.662 35.020", "Si -4.582 5.644 36.228", "Si 0.014 9.603 30.949", "Si 1.999 5.780 32.226", "Si 2.007 7.657 33.621", "Si -3.801 7.712 35.158", "Si -3.839 9.612 36.748", "Si -3.857 5.744 30.957", "Si -1.898 1.907 32.310", "Si -1.922 3.835 33.662", "Si 3.833 7.658 35.160", "Si 0.685 2.072 36.230", "Si -3.834 9.611 30.833", "Si -1.931 5.760 32.307", "Si -1.978 7.708 33.617", "Si 0.112 4.029 34.951", "Si -0.353 5.997 36.362", "Si 0.034 1.926 30.965", "Si -1.970 9.592 32.232", "Si -5.851 3.742 33.677", "Si 0.014 7.683 34.804", "Si 0.394 9.356 36.374", "Ti -2.752 6.849 37.665", "Ti -5.762 5.777 38.760", "Si 1.625 6.012 37.725", "Si -0.051 3.373 38.125", "Si -2.544 2.439 38.929", "Si -1.269 5.300 38.936", "Ti -4.808 2.893 40.024", "Ti -3.836 9.631 41.186", "Si -0.351 2.052 40.127", "Si 2.253 7.442 40.070", "Si -0.561 6.504 41.273", "Si 0.587 8.920 41.274", "Ti -2.869 6.760 42.425", "Si 1.619 6.043 42.448", "Si 0.325 3.584 42.434", "Ti -1.080 0.867 37.678", "Ti 0.019 7.718 38.804", "Si -3.754 4.366 38.090", "Si -1.603 9.394 37.723", "Si -4.512 8.205 38.916", "Si -3.165 11.054 38.918", "Ti 0.992 4.835 40.039", "Ti -1.911 3.861 41.201", "Si -2.228 7.977 40.060", "Si -3.476 5.657 40.122", "Si -6.337 4.548 41.267", "Si -5.185 7.016 41.266", "Ti -0.953 0.960 42.428", "Si -4.145 4.136 42.434", "Si -1.593 9.377 42.445", "Ti -1.884 3.823 36.472", "Ti -5.761 5.784 43.600", "Si -2.524 2.618 43.611", "Si -1.297 5.104 43.611", "Ti -4.798 2.901 44.789", "Ti -3.836 9.634 45.983", "Si -0.323 2.212 44.799", "Si 2.271 7.431 44.808", "Si -0.603 6.457 45.992", "Si 0.631 8.962 45.993", "Ti -2.872 6.744 47.177", "Ti -5.760 5.784 48.353", "Si 1.600 6.068 47.183", "Si 0.354 3.576 47.178", "Si -2.526 2.635 48.361", "Si -1.295 5.084 48.361", "Ti -4.799 2.898 49.555", "Ti -3.835 9.633 50.735", "Si -0.326 2.189 49.562", "Si 2.277 7.450 49.563", "Si -0.602 6.476 50.767", "Si 0.631 8.942 50.768", "Ti -2.873 6.745 51.897", "Ti -5.760 5.783 53.086", "Si 1.596 6.060 51.897", "Si 0.357 3.582 51.898", "Si -2.529 2.619 53.086", "Si -1.290 5.097 53.085", "Ti 0.013 7.712 43.602", "Si -4.449 8.388 43.618", "Si -3.224 10.879 43.618", "Ti 0.976 4.818 44.790", "Ti -1.911 3.860 45.987", "Si -2.244 7.988 44.808", "Si -3.498 5.507 44.798", "Si -6.380 4.536 45.990", "Si -5.141 7.033 45.989", "Ti -0.950 0.975 47.177", "Ti 0.014 7.709 48.352", "Si -4.176 4.143 47.178", "Si -1.573 9.350 47.183", "Si -4.449 8.405 48.363", "Si -3.222 10.862 48.363", "Ti 0.977 4.819 49.555", "Ti -1.911 3.859 50.736", "Si -2.249 7.967 49.563", "Si -3.495 5.529 49.562", "Si -6.375 4.555 50.769", "Si -5.145 7.012 50.770", "Ti -0.948 0.971 51.897", "Ti 0.014 7.708 53.086", "Si -4.179 4.135 51.897", "Si -1.568 9.356 51.898", "Si -4.454 8.393 53.086", "Si -3.215 10.872 53.085"], "doped": ["Si -3.531 3.839 7.772", "Si -3.879 5.763 9.059", "Si -1.947 1.902 10.420", "Si -1.905 3.824 11.780", "Si -3.829 11.514 13.141", "Si 0.022 1.887 14.502", "Si -1.901 9.578 15.864", "Si -5.747 3.800 17.226", "Si -3.531 7.689 7.774", "Si -3.879 9.614 9.059", "Si -1.948 5.752 10.419", "Si -1.905 7.674 11.779", "Si 0.021 3.815 13.141", "Si 0.022 5.737 14.502", "Si -5.751 5.728 15.864", "Si -5.747 7.650 17.226", "Si -7.380 3.839 7.774", "Si -0.028 1.913 9.060", "Si -1.947 9.602 10.418", "Si -5.755 3.824 11.780", "Si 0.020 7.665 13.141", "Si 0.022 9.587 14.503", "Si 1.948 5.728 15.864", "Si 1.952 7.650 17.226", "Si 0.321 3.838 7.774", "Si -0.029 5.763 9.058", "Si -5.797 5.752 10.420", "Si -5.755 7.674 11.779", "Si -3.829 3.815 13.141", "Si -3.828 5.737 14.502", "Si -1.902 1.878 15.864", "Si -1.897 3.800 17.226", "Si 0.317 7.688 7.772", "Si -0.027 9.613 9.058", "Si 1.901 5.752 10.419", "Si 1.944 7.674 11.780", "Si -3.829 7.665 13.141", "Si -3.828 9.587 14.503", "Si -1.902 5.728 15.864", "Si -1.897 7.650 17.226", "H -2.058 3.840 7.569", "H -4.098 3.837 6.400", "H -4.095 7.688 6.401", "H -2.058 7.689 7.574", "H -5.907 3.838 7.571", "H 3.602 7.690 6.402", "H -0.246 3.837 6.402", "H 1.794 3.838 7.571", "H 1.790 7.686 7.567", "H -0.251 7.690 6.399", "Si 0.029 7.640 18.588", "Si 0.033 9.563 19.950", "Si 1.958 5.703 21.313", "Si 1.961 7.625 22.674", "Si -3.808 7.617 24.035", "Si -3.806 9.540 25.395", "Si -1.877 5.667 26.761", "Si -1.877 7.588 28.116", "Si 0.064 3.757 29.494", "Si -3.820 3.791 18.588", "Si -3.816 5.713 19.949", "Si -1.891 1.854 21.313", "Si -1.887 3.776 22.675", "Si -3.810 11.466 24.033", "Si 0.040 1.836 25.397", "Si -1.884 9.526 26.762", "Si -5.719 3.759 28.111", "Si 0.035 7.584 29.493", "Si -3.821 7.641 18.588", "Si -3.817 9.562 19.950", "Si -1.891 5.704 21.313", "Si -1.885 7.627 22.673", "Si 0.041 3.765 24.037", "Si 0.047 5.687 25.400", "Si -5.729 5.684 26.751", "Si -5.727 7.607 28.113", "Si -3.804 3.723 29.487", "Si -3.821 11.490 18.588", "Si 0.032 1.863 19.950", "Si -1.890 9.554 21.311", "Si -5.736 3.777 22.672", "Si 0.039 7.616 24.038", "Si 0.040 9.540 25.399", "Si 1.974 5.688 26.761", "Si 1.967 7.609 28.130", "Si -3.803 7.568 29.469", "Si 0.028 3.791 18.588", "Si 0.033 5.712 19.950", "Si -5.740 5.704 21.310", "Si -5.735 7.624 22.674", "Si -3.812 3.767 24.035", "Si -3.802 5.689 25.396", "Si -1.884 1.830 26.761", "Si -1.871 3.743 28.135", "Si -7.639 3.779 29.469", "Si 0.031 5.668 30.878", "Si -5.685 5.613 32.269", "Si -5.587 7.636 33.494", "Si -3.974 3.618 35.153", "Si -4.778 5.666 36.203", "Si 0.038 9.497 30.863", "Si 2.029 5.694 32.134", "Si 2.097 7.599 33.498", "Si -3.845 7.653 35.102", "Si -3.876 9.582 36.716", "Si -3.802 5.638 30.850", "Si -1.853 1.828 32.185", "Si -1.969 3.704 33.591", "Si 3.874 7.563 35.086", "Si 0.546 2.003 36.210", "Si -3.784 9.524 30.766", "Si -1.913 5.651 32.252", "Si -1.958 7.593 33.584", "Si 0.127 3.753 34.658", "Si 0.192 5.743 35.898", "Si 0.090 1.844 30.866", "Si -1.926 9.488 32.193", "Si -5.778 3.640 33.645", "Si 0.115 7.695 34.665", "Si 0.407 9.226 36.384", "Ti -2.869 6.905 37.648", "Ti -5.795 5.790 38.759", "Si 1.581 6.046 37.739", "Si -0.058 3.457 38.148", "Si -2.536 2.524 38.923", "Si -1.279 5.413 38.957", "Ti -4.827 2.940 39.981", "Ti -3.856 9.661 41.185", "Si -0.370 2.082 40.127", "Si 2.236 7.497 40.109", "Si -0.587 6.559 41.268", "Si 0.570 8.974 41.268", "Ti -2.890 6.796 42.415", "Si 1.598 6.083 42.452", "Si 0.311 3.623 42.432", "Ti -1.134 0.880 37.698", "Ti 0.035 7.818 38.833", "Si -3.774 4.397 37.987", "Si -1.646 9.377 37.715", "Si -4.571 8.230 38.908", "Si -3.198 11.077 38.909", "Ti 0.978 4.892 40.054", "Ti -1.918 3.924 41.183", "Si -2.261 8.010 40.038", "Si -3.517 5.669 40.097", "Si -6.354 4.573 41.265", "Si -5.208 7.045 41.264", "Ti -0.967 1.000 42.427", "Si -4.156 4.168 42.426", "Si -1.614 9.415 42.440", "Ti -1.812 3.665 36.429", "Ti -5.775 5.815 43.592", "Si -2.531 2.661 43.609", "Si -1.311 5.148 43.610", "Ti -4.809 2.928 44.782", "Ti -3.848 9.664 45.980", "Si -0.333 2.243 44.800", "Si 2.258 7.463 44.807", "Si -0.613 6.491 45.987", "Si 0.623 8.994 45.994", "Ti -2.882 6.765 47.174", "Ti -5.765 5.808 48.350", "Si 1.589 6.088 47.181", "Si 0.345 3.598 47.174", "Si -2.530 2.658 48.358", "Si -1.301 5.106 48.358", "Ti -4.803 2.907 49.553", "Ti -3.836 9.648 50.732", "Si -0.329 2.204 49.561", "Si 2.272 7.461 49.560", "Si -0.602 6.489 50.764", "Si 0.631 8.953 50.769", "Ti -2.873 6.745 51.897", "Ti -5.760 5.783 53.086", "Si 1.596 6.060 51.897", "Si 0.357 3.582 51.898", "Si -2.529 2.619 53.086", "Si -1.290 5.097 53.085", "Ti -0.001 7.760 43.603", "Si -4.467 8.420 43.614", "Si -3.238 10.914 43.616", "Ti 0.962 4.847 44.788", "Ti -1.919 3.893 45.983", "Si -2.260 8.017 44.803", "Si -3.513 5.537 44.792", "Si -6.388 4.562 45.986", "Si -5.152 7.059 45.985", "Ti -0.956 0.994 47.175", "Ti 0.008 7.734 48.350", "Si -4.185 4.164 47.175", "Si -1.582 9.373 47.176", "Si -4.455 8.425 48.360", "Si -3.226 10.884 48.360", "Ti 0.972 4.828 49.555", "Ti -1.911 3.875 50.732", "Si -2.254 7.979 49.562", "Si -3.501 5.539 49.559", "Si -6.376 4.567 50.765", "Si -5.145 7.023 50.770", "Ti -0.948 0.971 51.897", "Ti 0.014 7.708 53.086", "Si -4.179 4.135 51.897", "Si -1.568 9.356 51.898", "Si -4.454 8.393 53.086", "Si -3.215 10.872 53.085", "F -1.596 5.828 36.084"]}, "notes_on_the_results": {"warnings": ["At the interface r²SCAN puts F 0.54 eV lower in place of Ti, so the main values aren't those of its lowest site."]}, "run_times": ["r²SCAN relaxation in our DFT code, 46 runs (205 to 206 atoms): 281 to 1,166 s each on 16 vCPUs (AMD EPYC).", "search of the dopant's sites with the learned potential PET-MAD (205 atoms): 747 s on 16 vCPUs (Intel Xeon).", "r²SCAN single point in our DFT code, 25 runs (2 to 206 atoms): 3 to 902 s each on 16 vCPUs (AMD EPYC).", "r²SCAN relaxation in our DFT code, 8 runs (206 to 411 atoms): 339 to 999 s each on 32 vCPUs (AMD EPYC).", "HSE06 single point in our DFT code, 12 runs (205 to 206 atoms): 189 to 584 s each on 32 vCPUs (AMD EPYC).", "HSE06 single point in our DFT code (2 atoms): 7 s on 16 vCPUs (AMD EPYC).", "HSE06 single point in our DFT code (6 atoms): 100 s on 16 vCPUs (AMD EPYC).", "r²SCAN single point in our DFT code, 4 runs (410 to 411 atoms): 261 to 1,362 s each on 32 vCPUs (AMD EPYC).", "r²SCAN band edges of a bulk crystal in our DFT code, 2 runs (2 atoms): 5 s each on 16 vCPUs (AMD EPYC).", "HSE06 band edges of a bulk crystal in our DFT code (2 atoms): 7 s on 16 vCPUs (AMD EPYC)."]}